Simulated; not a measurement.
{"formula": "TiAl", "space_group": "P4/mmm", "property": "dilute substitutional solute", "of": {"solute": "Si"}, "method": {"name": "r²SCAN supercell, relaxed in a fixed cell and corrected for its strain", "program": "dft", "known_error": "In pure non-magnetic metals, plain r²SCAN missed 22 measured heats of solution by 0.13 eV on average and up to 0.5, 32 changes of volume by 0.6 Å³ and up to 3.8, with transition metals' the worst, and 18 bindings with a vacancy by 0.07 eV and up to 0.2, and all three heats at saturation were 0.3 to 0.7 eV too high; no compound was checked; no magnet was checked in this functional."}, "notes": ["Those differ slightly, which adds to the error of any difference between the runs, and can by itself fail a check.", "One atom of Si took the place of one of Al or Ti in an antiferromagnetic supercell of 48 atoms that repeats every 9.4 Å, and the atoms were relaxed in the fixed cell. Each of two unlike sites was calculated.", "No site between the atoms was calculated. Each relaxation kept its starting symmetry, so a lower form with less would have been missed. Zero-point motion and the entropy of vibrations are left out."], "caution": "The crystal's structure or ground state is in some doubt; see the notes after the results.", "values": {"replaces": "Al", "heat_of_solution_from_its_element_eV": -1.07, "chemical_potential_of_the_replaced_atom_for_that_heat_from_its_element_eV": -0.74, "heat_of_solution_at_saturation_eV": 0.68, "change_of_volume_Å3_per_solute_atom": -4.7}, "structure": {"cell": {"a": 2.81, "c": 4.075}, "sites": [["Ti", "1a", 0, 0, 0], ["Al", "1d", 0.5, 0.5, 0.5]], "relaxed_in": "r²SCAN", "starting_structure": "a calculated one from the Materials Project"}, "ground_state": {"method": "r²SCAN", "program": "dft", "energy_above_hull_meV_per_atom": 0, "magnetic_order": "antiferromagnetic", "kind_of_order_is_decided_in_this_method": false}, "notes_on_the_results": {"notes": ["Its heat of solution on Al is −1.07 eV, counted from Si (space group Fd-3m), so dissolving it gives off heat. That is for the growth of the host that favours the solute most, with a chemical potential, counted from the element at 0 K, of −0.74 eV for Al, in equilibrium with solid Ti₃Al from the Materials Project. It would be −0.25 eV on Ti, in the growth that favours each. So those differences aren't site preferences. In a growth in which the host is poorest in Al, the Si prefers the site of Al to that of Ti by 1.05 eV. In a growth in which the host is poorest in Ti, the Si prefers the site of Al to that of Ti by 0.60 eV. At saturation the heat on Al is 0.68 eV, with chemical potentials, counted from the elements at 0 K, of −1.53 eV for Si and −0.52 eV for Al, in equilibrium with solid TiAl₂ from the Materials Project and solid Ti₅Si₃ from the Materials Project. The higher that is, the less dissolves.", "Relaxing moves the nearest atoms: 4 Al by 0.02 Å outwards on average; 8 Ti by 0.05 Å inwards on average. By the cell's stress and the host's bulk modulus, each atom of Si would shrink the crystal by 4.7 Å³, or 29% of a mean atom's volume. The Si has next to no moment.", "The remaining notes are on the crystal's structure and ground state.", "The magnetic order is undecided, since the lowest states are too close to rank with confidence. Only some starts reach its moments, and DFT often gives such a metal moments that the real one lacks, so this one's may not be real."]}, "run_times": {"this_property": ["Choice of a supercell: 3 s on 16 vCPUs (AMD EPYC).", "r²SCAN single point, 5 runs (spin-polarised): from 29 s (4 atoms, 2,520 k-points) to 11 min (48 atoms, 210 k-points) on 16 vCPUs (AMD EPYC), summing to 21 min.", "r²SCAN relaxation in a fixed cell, with its SCF unconverged (48 atoms, 3×3×3 k-mesh, spin-polarised): 9.5 min on 16 vCPUs (AMD EPYC).", "r²SCAN relaxation in a fixed cell (48 atoms, 3×3×3 k-mesh, spin-polarised, 5 steps): 29 min on 32 vCPUs (AMD EPYC).", "r²SCAN relaxation in a fixed cell, 3 runs (48 atoms, 3×3×3 k-mesh, spin-polarised): from 78 s to 2.9 min (both of those: 4 steps) on 16 vCPUs (AMD EPYC), summing to 6.0 min.", "Together these used 25 vCPU-hours.", "Its runs, timed or not, include those on the perfect crystal, but not any shared ones behind its elements' energies and its competing phases."]}}